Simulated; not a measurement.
{"series": "infrared bands: on α-cristobalite SiO₂(101) with 4.9 single silanols per nm²: first MgCp₂ binds at O–H and loses Cp as CpH; then H₂O replaces the grafted group's Cp with OH, releasing CpH; and in this step HfL₄ binds at the grafted group's O–H and loses L as HL", "what_changes": "the ligand L", "about": "These values are gathered from the members' own records, and the series may have further members that aren't given here. A pair of members is compared in the methods that have both. The methods disagree on it if two put it in opposite orders, each by more than any stated margin, and it's otherwise too close to tell if one is within that margin. Signs are counted likewise. A percentage is null where the mean size is within the margin. Agreement between methods doesn't show that they're right.", "quantities": [{"quantity": "the harmonic wavenumber of the mean O–H stretch of weakly hydrogen-bonded OH on A and M, after the step, in cm⁻¹", "methods_and_checks": ["Plane-wave PAW DFT on slabs in VASP 6.6.1, with each method's force constants at its own minimum, for the atoms around the named group alone. In the quantity's name, M stands for an added group's central atom, A for one of the face's own atoms other than C, N, O or a chalcogen, and Hal for a halogen. A mean is over r²SCAN+rVV10's modes of that motion, by our code's assignment, whatever their phase or intensity, so neither it nor a highest mode need be where a member's band peaks. The other methods' modes are matched to those. Anharmonicity, which these values lack, lowers a stretch of H by about 4%, or more if it's hydrogen-bonded. Against 27 measured bands of groups on oxides and nitrides, mostly as powders or films, r²SCAN+rVV10's wavenumbers (with anharmonicity for stretches of H, and otherwise harmonic) are a median 1.5% off, or 27 cm⁻¹, with 11 too high. 25 are within 6%, and the worst is 9% off. Of 24 differences of 20 cm⁻¹ or more between like bands, 19 have the right sign, and their median error is 60%. 2 more measured bands couldn't be matched with a calculated one. 1 hadn't finished, and couldn't turn the verdict. That missed our marks, which were a median of 2.5%, nine in ten within 6%, four signs in five, and differences to 50%."], "members": [{"member": "Cl", "note": "Here it's the mean O–H stretch of weakly hydrogen-bonded OH on Mg and Si. Its own record lists a doubt.", "r²SCAN+rVV10": 3589.0, "rev-vdW-DF2": 3427.0, "PBEsol": 3287.0}, {"member": "NMe₂", "note": "Here it's the mean O–H stretch of weakly hydrogen-bonded OH on Mg and Si. Its own record lists a doubt.", "r²SCAN+rVV10": 3658.0, "rev-vdW-DF2": 3471.0, "PBEsol": 3453.0}], "agreement": {"margin": 10.0, "all methods": {"on_each_member's_sign": {"agree": 2, "disagree": 0}, "on_each_pair's_order": {"agree": 1, "disagree": 0}}, "rev-vdW-DF2 against r²SCAN+rVV10": {"on_each_member's_sign": {"agree": 2, "disagree": 0}, "on_each_pair's_order": {"agree": 1, "disagree": 0}, "mean_difference": -174.0, "mean_absolute_difference_as_percent_of_the_mean_size": 4.8, "mean_absolute_difference_in_changes_between_members_as_percent_of_their_mean_size": 36.2}, "PBEsol against r²SCAN+rVV10": {"on_each_member's_sign": {"agree": 2, "disagree": 0}, "on_each_pair's_order": {"agree": 1, "disagree": 0}, "mean_difference": -254.0, "mean_absolute_difference_as_percent_of_the_mean_size": 7.0, "mean_absolute_difference_in_changes_between_members_as_percent_of_their_mean_size": 140.6}}}, {"quantity": "the harmonic wavenumber of the highest heavy-atom stretch of O on two M, after the step, in cm⁻¹", "methods_and_checks": ["Plane-wave PAW DFT on slabs in VASP 6.6.1, with each method's force constants at its own minimum, for the atoms around the named group alone. In the quantity's name, M stands for an added group's central atom, A for one of the face's own atoms other than C, N, O or a chalcogen, and Hal for a halogen. A mean is over r²SCAN+rVV10's modes of that motion, by our code's assignment, whatever their phase or intensity, so neither it nor a highest mode need be where a member's band peaks. The other methods' modes are matched to those. Anharmonicity, which these values lack, lowers a stretch of H by about 4%, or more if it's hydrogen-bonded. Against 27 measured bands of groups on oxides and nitrides, mostly as powders or films, r²SCAN+rVV10's wavenumbers (with anharmonicity for stretches of H, and otherwise harmonic) are a median 1.5% off, or 27 cm⁻¹, with 11 too high. 25 are within 6%, and the worst is 9% off. Of 24 differences of 20 cm⁻¹ or more between like bands, 19 have the right sign, and their median error is 60%. 2 more measured bands couldn't be matched with a calculated one. 1 hadn't finished, and couldn't turn the verdict. That missed our marks, which were a median of 2.5%, nine in ten within 6%, four signs in five, and differences to 50%."], "members": [{"member": "Cl", "note": "Here it's the highest heavy-atom stretch of O on Hf and Mg. Its own record lists a doubt.", "r²SCAN+rVV10": 927.0, "rev-vdW-DF2": 902.0, "PBEsol": 916.0}, {"member": "NMe₂", "note": "Here it's the highest heavy-atom stretch of O on Hf and Mg. Its own record lists a doubt.", "r²SCAN+rVV10": 744.0, "rev-vdW-DF2": 726.0, "PBEsol": 730.0}], "agreement": {"margin": 10.0, "all methods": {"on_each_member's_sign": {"agree": 2, "disagree": 0}, "on_each_pair's_order": {"agree": 1, "disagree": 0}}, "rev-vdW-DF2 against r²SCAN+rVV10": {"on_each_member's_sign": {"agree": 2, "disagree": 0}, "on_each_pair's_order": {"agree": 1, "disagree": 0}, "mean_difference": -21.5, "mean_absolute_difference_as_percent_of_the_mean_size": 2.6, "mean_absolute_difference_in_changes_between_members_as_percent_of_their_mean_size": 3.8}, "PBEsol against r²SCAN+rVV10": {"on_each_member's_sign": {"agree": 2, "disagree": 0}, "on_each_pair's_order": {"agree": 1, "disagree": 0}, "mean_difference": -12.5, "mean_absolute_difference_as_percent_of_the_mean_size": 1.5, "mean_absolute_difference_in_changes_between_members_as_percent_of_their_mean_size": 1.6}}}]}